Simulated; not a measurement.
{"formula": "InAl2N3", "space_group": "Cc", "property": "Seebeck coefficient against doping and temperature", "of": {"carriers": "holes"}, "method": {"name": "Boltzmann equation at a constant relaxation time, on HSE06's bands with spin–orbit coupling, as our own script fitted them to its levels and r²SCAN's", "program": "The DFT code and BoltzTraP2 26.3.1", "known_error": "In our only tests with gaps over 1 eV in r²SCAN, on three oxides and TiCoSb, whose gaps reach 2.2 eV, it fell short of all 14 measured coefficients, typically by a third."}, "notes": ["BoltzTraP2 interpolated the bands from 335 k-points that symmetry leaves distinct, and misses further points near the edges by about 2 meV.", "Each mass is that of one parabolic band with as many holes and the same conductivity or Seebeck coefficient.", "The values without an axis are for grains of all orientations side by side. In so low a symmetry the axes are the conductivity's principal ones, which are found anew at each doping and temperature.", "While one sign of carrier conducts, the coefficient depends on how the relaxation time changes with energy, and not on its length. The second set of values has scattering in proportion to the density of states, which in doped crystals missed measurements by more, nearly always falling short, and sometimes had the wrong sign.", "Doping only moves the Fermi level in the static crystal's bands, which is crude at 10²¹ per cm³. Phonon drag and polarons are left out, and whether the crystal can be so doped or so heated isn't calculated.", "The remaining notes are on the crystal's structure and ground state.", "The gap in r²SCAN is typically 20 to 30% too narrow, by our tests."], "caution": "Some of these results are doubtful; see the notes after them.", "values": {"net_doping_per_cm3": [1e+18, 1e+19, 1e+20, 1e+21], "seebeck_coefficient_microvolt_per_K": {"300 K": [654, 456, 263, 97], "600 K": [746, 548, 351, 166], "900 K": [799, 601, 403, 212]}, "seebeck_coefficient_with_scattering_by_density_of_states_microvolt_per_K": {"300 K": [585, 388, 198, 58], "600 K": [680, 482, 286, 106], "900 K": [735, 537, 340, 151]}, "seebeck_coefficient_by_axis_microvolt_per_K": {"best conducting": {"300 K": [650, 452, 259, 91], "600 K": [733, 534, 337, 148], "900 K": [777, 579, 381, 187]}, "second": {"300 K": [661, 463, 268, 102], "600 K": [760, 562, 365, 185], "900 K": [818, 620, 422, 233]}, "third": {"300 K": [674, 477, 292, 150], "600 K": [823, 625, 429, 243], "900 K": [882, 684, 486, 290]}}, "conductivity_over_relaxation_time_1e18_per_ohm_m_s": {"300 K": [0.018, 0.17, 1.7, 16], "600 K": [0.015, 0.15, 1.5, 14], "900 K": [0.012, 0.12, 1.2, 11]}, "conductivity_over_relaxation_time_by_axis_1e18_per_ohm_m_s": {"best conducting": {"300 K": [0.039, 0.39, 3.9, 35], "600 K": [0.032, 0.32, 3.1, 28], "900 K": [0.024, 0.24, 2.4, 21]}, "second": {"300 K": [0.011, 0.11, 1.1, 9.4], "600 K": [0.0099, 0.099, 0.98, 9.1], "900 K": [0.0089, 0.089, 0.88, 8.4]}, "third": {"300 K": [0.0027, 0.027, 0.27, 3.3], "600 K": [0.0036, 0.036, 0.36, 4.1], "900 K": [0.0043, 0.043, 0.44, 4.7]}}, "fermi_level_below_the_valence_band_top_eV": {"300 K": [-0.13, -0.07, 0.0, 0.1], "600 K": [-0.32, -0.2, -0.08, 0.06], "900 K": [-0.54, -0.36, -0.18, 0.02]}, "conductivity_mass_in_electron_masses": {"300 K": [1.6, 1.6, 1.6, 1.8], "600 K": [1.9, 1.9, 1.9, 2.1], "900 K": [2.3, 2.3, 2.3, 2.5]}, "seebeck_mass_in_electron_masses": {"300 K": [3.5, 3.5, 3.5, 3.5], "600 K": [3.5, 3.5, 3.5, 3.5], "900 K": [3.5, 3.6, 3.6, 3.6]}, "highest_power_factor_over_relaxation_time_1e10_W_per_m_K2_s": {"300 K": 17, "600 K": 38, "900 K": 52}, "doping_at_that_power_factor_per_cm3": {"300 K": 5e+20, "600 K": 1e+21, "900 K": 1e+21}, "seebeck_coefficient_at_that_power_factor_microvolt_per_K": {"300 K": 145, "600 K": 166, "900 K": 212}, "gap_of_these_bands_eV": 3.21}, "structure": {"cell": {"a": 5.59, "b": 9.73, "c": 5.554, "beta": 108.9}, "sites": [["In", "4a", 0, 0.0875, 0], ["Al", "4a", 0.0003, 0.4175, 0.9971], ["Al", "4a", 0.4979, 0.2444, 0.9965], ["N", "4a", 0.3524, 0.3987, 0.0962], ["N", "4a", 0.3589, 0.2309, 0.6312], ["N", "4a", 0.407, 0.0811, 0.1343]], "relaxed_in": "r²SCAN", "starting_structure": "a calculated one from the Alexandria database"}, "ground_state": {"method": "r²SCAN", "program": "dft", "energy_above_hull_meV_per_atom": 50, "magnetic_order": "none"}, "notes_on_the_results": {"notes": ["The bands are r²SCAN's, corrected by a fit to HSE06's own levels at 63 k-points. Near the edges the fit misses a point that is left out of it by about 2 meV, on average.", "The bands have a gap of 3.21 eV, against a gap of 2.48 eV in r²SCAN with spin–orbit coupling.", "Within 0.3 eV of their top, the valence bands have maxima at the zone-boundary point k = (0, 1, 0) (one valley), at Γ (one valley, 0.15 eV lower) and at Γ (one valley, 0.20 eV lower). Here k is in the reciprocal axes of the conventional cell. Valleys with a barrier of under 15 meV between them count as one.", "The highest power factor is sought among the dopings of 10¹⁷ to 10²¹ per cm³ that give the coefficient the carriers' own sign, and leave the Fermi level within 0.5 eV of the gap. At 600 and 900 K it is still rising at one of those limits.", "The remaining notes are on the crystal's structure and ground state.", "Another structure of this formula, one from the Materials Project in space group Cmc2_1, lies 42 meV per atom below the crystal."]}, "run_times": {"this_property": ["r²SCAN+SOC single point with band energies, 7 runs (12 atoms, 4×4×4 k-mesh): from 7 s (bands at 2 k-points) to 21 s (bands at 113 k-points) on 16 vCPUs, summing to 94 s.", "Gaussian-process model of a hybrid's correction to the bands, 3 runs: 2 to 3 s each on 4 vCPUs (AMD EPYC), summing to 8 s.", "HSE06+SOC single point with band energies, 2 runs (12 atoms, 36 k-points, light settings): 65 s (bands at 20 k-points) and 96 s (bands at 28 k-points) on 16 vCPUs (AMD EPYC).", "BoltzTraP2, band interpolation and Boltzmann transport (12 atoms, 14 bands, 335 irreducible k-points): 8 s on 4 vCPUs (AMD EPYC).", "BoltzTraP2, band interpolation and search for valleys (12 atoms, 14 bands, 335 irreducible k-points): 4 s on 4 vCPUs (Intel Xeon).", "Together these used 69 vCPU-minutes."]}}